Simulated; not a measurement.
{"formula": "Gd(OH)2Cl", "space_group": "Pnma", "property": "refractive index and optical absorption", "method": {"name": "r²SCAN+rVV10 by independent particles, moved to HSE06's gap, without excitons, local fields, phonons or spin–orbit coupling", "program": "dft", "known_error": "We have no test on magnets, and in our tests on 54 other crystals with direct gaps over 1.2 eV, it missed the refractive index measured below the gap by 3% on average."}, "notes": ["In a magnet one shift for all transitions is crude, and those within an ion's own shell, which colour many such crystals, are missing. r²SCAN+rVV10 misplaces the f levels of Gd, so the transitions from or to them are unreliable.", "The onsets share the error of HSE06's gap. In our tests on 19 crystals other than halides to which it gave over 6 eV, HSE06 missed the measured gap, mostly an edge of absorption, by 0.65 eV on average, and was usually too narrow.", "The remaining notes are on the crystal's structure and ground state.", "The gap in r²SCAN+rVV10 is typically 20 to 30% too narrow, by our tests.", "r²SCAN+rVV10 can choose the wrong magnetic order, or give one to a crystal that really has none."], "caution": "The crystal's structure or ground state is in some doubt; see the notes after the results.", "values": {"refractive_index_at_long_wavelengths": 1.82, "electronic_permittivity": 3.3, "refractive_index_at_589_nm": 1.84, "refractive_index_at_589_nm_by_polarisation": {"along a": 1.85, "along b": 1.85, "along c": 1.82}, "birefringence_at_long_wavelengths": 0.035, "birefringence_at_589_nm": 0.037, "abbe_number": 56, "onset_of_direct_absorption_at_1_per_μm_eV": 6.31, "onset_above_band_gap_eV": 0.19, "onset_of_direct_absorption_at_10_per_μm_eV": 6.72, "direct_absorption_at_589_nm_per_μm": 0, "efficiency_of_an_ideal_solar_cell_0.5_μm_thick_by_direct_absorption_percent": 0.0}, "structure": {"cell": {"a": 12.53, "b": 3.697, "c": 6.187}, "sites": [["Gd", "4c", 0.0604, 0.25, 0.2483], ["O", "4c", 0.045, 0.25, 0.6338], ["O", "4c", 0.418, 0.25, 0.4995], ["H", "4c", 0.1152, 0.25, 0.7], ["H", "4c", 0.3461, 0.25, 0.442], ["Cl", "4c", 0.2811, 0.25, 0.9095]], "relaxed_in": "r²SCAN+rVV10", "starting_structure": "a guess, made by putting other elements into another crystal's structure, and relaxing or resizing it with learned potentials"}, "ground_state": {"method": "r²SCAN+rVV10", "program": "dft", "energy_above_hull_meV_per_atom": 0, "magnetic_order": "ferrimagnetic", "kind_of_order_is_decided_in_this_method": false}, "notes_on_the_results": {"notes": ["Every transition is moved up by 1.50 eV, which makes the least direct gap 6.12 eV, as in HSE06. That is also its band gap.", "The transition across r²SCAN+rVV10's least direct gap, at Γ, is weak: its Kane energy 2|p|²/m is 0.04 eV, as a mean over polarisations (0.08 along a, 0.00 along b and 0.03 along c). That is summed over the 4 transitions within about 0.03 eV of the lowest. The first transition at that point whose mean Kane energy is 1 eV or more lies 1.23 eV higher.", "The polarisations' onsets lie close together: their spread, from where one reaches 1 per μm to where all do, is 0.02 eV.", "Up to 13 eV, the mean ε₂, smoothed by 0.1 eV, has peaks of 0.80 at 6.9 eV and 5.6 at 10.1 eV.", "The remaining notes are on the crystal's structure and ground state.", "The crystal's strongest bonds, judged by their lengths, formed layers before its relaxation, and now form a three-dimensional network.", "The magnetic order is undecided, since the lowest states are too close to rank with confidence.", "The gap depends on the order: in r²SCAN+rVV10 and on the same k-points, another state, with opposed spins and no net moment, has a gap that is 0.07 eV wider."]}, "run_times": {"this_property": ["HSE06 single point with band energies (24 atoms, 30 k-points, bands at 7 k-points, spin-polarised): 72 s on 16 vCPUs (Intel Xeon).", "r²SCAN+rVV10 single point with independent-particle optics (24 atoms, 144 k-points, 199 bands, k·p interpolation between the k-points, spin-polarised): 66 s on 16 vCPUs (AMD EPYC).", "r²SCAN+rVV10 single point with independent-particle optics (24 atoms, 144 k-points, 1 k-point for the optics, 91 empty bands, spin-polarised): 3.6 min on 16 vCPUs (Intel Xeon).", "Together these used 94 vCPU-minutes."]}}